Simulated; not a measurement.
{"formula": "YSb", "space_group": "Fm-3m", "property": "the elastic constants, and the bulk, shear and Young's moduli", "method": {"name": "small strains, starting from the crystal as relaxed in SCAN", "program": "VASP 6.6.1", "run_in": "SCAN", "as_run": ["VASP strained the relaxed crystal, in SCAN."], "in_general": "The cell is strained slightly along each independent direction, its atoms are relaxed, and the elastic constants are read from the stresses, in the ground state's own method and magnetic order. The moduli are Hill's means for a dense polycrystal at 0 K. They say how a perfect crystal gives at first, and nothing of when it yields or breaks. Our DFT code, VASP or ABINIT gives the forces and stresses, and our own scripts fit the constants to them. Outside our DFT code they also relax the atoms, and they correct VASP's stress for its cutoff."}, "notes": ["VASP strained the relaxed crystal, in SCAN."], "values": {"bulk_modulus_in_GPa": 61, "shear_modulus_in_GPa": 39, "Young's_modulus_in_GPa": 97}, "structure": {"cell": {"a": 6.198}, "sites": [["Y", "4a", 0, 0, 0], ["Sb", "4b", 0.5, 0.5, 0.5]], "relaxed_in": "SCAN", "starting_structure": "a measured one from the Crystallography Open Database"}, "notes_on_the_results": {"notes": ["Elastic constants in GPa (atoms relaxed under strains of about 2%): C₁₁ = 148, C₁₂ = 17.6, C₄₄ = 27.5.", "A polycrystal, by Hill's mean: bulk modulus 61.2 GPa, shear modulus 39.2 GPa, Young's modulus 97.0 GPa, Poisson's ratio 0.24."]}, "run_times": {"this_calculation": ["The learned potential PET-OMat, finite-difference Hessian to precondition DFT's relaxation, 2 runs (2 atoms): 1 s each on 4 vCPUs (Intel Xeon).", "VASP, SCAN relaxation in a fixed cell for the elastic constants, 2 runs (2 atoms, 19×19×19 k-mesh, 1 step): 5.8 to 5.9 min each on 16 vCPUs.", "Together these used 3.1 vCPU-hours."]}}